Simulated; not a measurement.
{"fragment": "Ir(cyclo[C(CH2)CHCHCHCH])(chd)", "formula": "IrC12H14", "abbreviations": {"chd": "1,3-cyclohexadiene, C6H8"}, "face": "Ir(111)", "about": "Part of a network of reactions for the thermal atomic layer deposition of Ir on itself. The slab was cut from the crystal at rev-vdW-DF2's lattice (a = 3.859 Å), and is 11.1 Å thick, with its lowest 67% of atoms held. In rev-vdW-DF2's tests of this slab with Cl, CO and an adatom, a finer k-mesh than the energies' moved an energy of adsorption by up to 0.02 eV (1.0%), a wider cell (where the site was the same) by 0.05 eV (2.3%), and more held layers by 0.06 eV (2.9%), where the percentages are of those energies' mean size.", "method": "Plane-wave PAW DFT. rev-vdW-DF2 made the structures and vibrations, from starts that learned potentials proposed, and r²SCAN+rVV10, optB88-vdW and RPBE are single points on those structures. optB88-vdW is close kin to rev-vdW-DF2, so their agreement shows little, and RPBE has no dispersion, so it binds large fragments too weakly. A star marks what is adsorbed. Each fragment is alone in its cell on a clean face, where a film that grows is crowded and rough. Energies are electronic, with no zero-point energy unless they say so. The slab is Ir150, with its lowest 100 atoms held, in a cell of 1.61 nm² by 30 Å, with a dipole correction. Its k-mesh is 2×2 shifted for structures and 3×3 shifted for energies, which are extrapolated from a Gaussian smearing of 0.2 eV. Each energy had a search for lower electronic states. rev-vdW-DF2's also tested for a magnet, and the other methods have spin only where it found one. Free molecules and solids were relaxed in rev-vdW-DF2 too, in cells and meshes of their own, and each method has one cutoff for them and the slab. Atoms count as bonded within 1.22 times the sum of their covalent radii plus 0.1 Å, and hollows of different stacking aren't told apart. Wavenumbers are with the slab held still, so by the reduced mass the stretch of a bond to one of its atoms is too low, by up to about half where that atom is much the lighter.", "search": "The learned potential PET-MAD relaxed 64 starts, which were made by docking it at random sites. It then tried 32 changes to the lowest. Another learned potential relaxed 96 more starts. DFT relaxed 4 of the proposed structures.", "known_errors": ["Against 9 binding energies of H, O and small molecules on Ru, Rh and Ir, derived from measurements, the mean absolute error was 0.33 eV (29% of the mean size) in rev-vdW-DF2, 0.49 (43%) in r²SCAN+rVV10, 0.33 (29%) in optB88-vdW and 0.29 (25%) in RPBE. In rev-vdW-DF2, all of them were too strong. RPBE's error is mostly that of NH₃ and two alkanes, which it binds too weakly or not at all. In rev-vdW-DF2, 7 differences between them of over 0.2 eV (0.61 on average) were 25% off, and 100% had the right sign. So rev-vdW-DF2 missed our pass mark (0.2 eV and 25%, with differences under 50% off and 85% right in sign). Trends between faces are barely tested. No measured case had a halogen, a precursor or a large ligand, or was on Mo or a compound.", "In all 26 whole reactions that were checked against tabulated enthalpies (of metal halides, carbonyls and RuO₄), all four methods put the way from the gaseous precursor to the film too far uphill, by a mean 1.6 to 1.9 eV a molecule (47% to 57% of the mean size). Their spread doesn't show this error, and how it's shared among the steps is unknown.", "A random 75 early fragments were searched again, about three times as hard and from another seed. In rev-vdW-DF2 that found a state over 0.1 eV lower (3% of a mean formation energy) in 6 of them, by at most 0.8 eV. The larger ones among them had had about 50 to 65 starts on PET-MAD, where later ones have 112."], "first_starts_that_became_something_else_on_PET-MAD": {"Ir(cyclo[C(CH2)CHCHCHCH])(cyclo[CCHCH2CH2CHCH])* + H*": 5, "Ir([CH]1[CH][CH]2[CH][C]1[CH2]2)(chd)*": 2, "Ir(cyclo[CH(CH)CH2CH2CHCH])(cyclo[C(CH2)CHCHCHCH])*": 1, "Ir([CH]1[CH2][CH2][CH]2[CH][CH]12)(cyclo[C(CH2)CHCHCHCH])*": 1, "others": 2}, "formation_energy_eV": {"reaction": "Ir(solid) + 12 CH4(g) → Ir(cyclo[C(CH2)CHCHCHCH])(chd)* + 17 H2(g)", "rev-vdW-DF2": 10.07, "r²SCAN+rVV10": 11.14, "optB88-vdW": 10.17, "RPBE": 14.22, "range": "4.15 eV, 36% of their mean size (1.07 eV without RPBE)", "signs": "agree"}, "in_rev-vdW-DF2": {"bonded": "Ir to 3 Ir; C to 1 Ir (×4)", "bonds_to_the_slab_Å": {"Ir1–Ir(s)": [2.55, 2.61, 2.77], "C2–Ir(s)": [2.14], "C6–Ir(s)": [2.16], "C10–Ir(s)": [2.19], "C12–Ir(s)": [2.1]}, "own_bonds_Å": {"C2–C5": 1.45, "C5–C6": 1.46, "Ir1–C8": 2.13, "C6–C8": 1.52, "C8–C10": 1.5, "C5–C12": 1.48, "C10–C12": 1.5, "Ir1–C14": 2.17, "Ir1–C16": 2.17, "C14–C16": 1.44, "Ir1–C18": 2.26, "C16–C18": 1.43, "C18–C20": 1.51, "C20–C23": 1.54, "Ir1–C26": 2.2, "C14–C26": 1.44, "C23–C26": 1.51}, "bader_charge_e": 0.08, "bader_charges_e": {"Ir1": 0.37, "C2": -0.1, "C5": -0.06, "C6": -0.09, "C8": -0.07, "C10": -0.07, "C12": -0.1, "C14": -0.1, "C16": -0.09, "C18": -0.07, "C20": 0.06, "C23": 0.06, "C26": -0.07}, "work_function_eV": {"clean": 5.75, "with_it": 4.44}, "d_band_centre_of_the_bonded_atoms_when_clean_eV": -2.13, "largest_move_of_a_slab_atom_Å": 0.26, "wavenumbers_cm-1": "47 55 68 87 109 133 135 198 227 236 256 291 341 347 353 419 429 438 513 529 541 587 605 635 665 743 749 778 803 827 844 848 873 873 890 905 914 919 940 953 975 982 988 992 1001 1018 1046 1048 1099 1121 1131 1155 1195 1200 1215 1233 1238 1274 1294 1313 1345 1381 1394 1415 1424 1443 1453 2920 2932 2954 2956 2971 2980 3003 3029 3036 3041 3042 3044 3054 3078", "poses_and_their_eV_above_it_on_the_structures_mesh": [["Ir to 3 Ir; C to 1 Ir (×4)", 0.0], ["Ir to 3 Ir; C to 1 Ir (×5)", 0.16], ["Ir to 3 Ir; C to 1 Ir (×5)", 0.17], ["Ir to 3 Ir; C to 1 Ir (×5)", 0.25]], "structure_Å": "Ir1 0.00 0.00 2.12; C2 5.58 1.22 2.21; H3 6.37 0.59 2.62; H4 5.57 2.23 2.63; C5 4.28 0.58 2.15; C6 2.97 1.21 2.25; H7 2.90 2.22 2.67; C8 2.02 0.14 2.77; H9 2.02 0.18 3.87; C10 2.62 -1.13 2.24; H11 2.34 -2.06 2.75; C12 4.09 -0.89 2.08; H13 4.80 -1.51 2.65; C14 -1.72 0.66 3.25; H15 -2.58 1.10 2.73; C16 -1.58 -0.76 3.39; H17 -2.30 -1.45 2.94; C18 -0.36 -1.18 4.00; H19 -0.12 -2.25 3.94; C20 0.15 -0.45 5.22; H21 1.18 -0.75 5.44; H22 -0.45 -0.77 6.10; C23 0.04 1.08 5.03; H24 1.03 1.56 5.10; H25 -0.57 1.54 5.83; C26 -0.58 1.42 3.69; H27 -0.55 2.47 3.39; Ir(s) -1.05 -1.12 0.00; Ir(s) 1.72 -1.13 0.25; Ir(s) 0.36 1.40 0.02; Ir(s) 5.85 1.32 0.09; Ir(s) 3.06 1.34 0.10; Ir(s) 4.45 -1.12 0.03"}, "notes_on_the_results": {"doubts": ["It has a ring that lies on the slab, and holds its Ir by only one carbon, so it's well on the way to splitting."]}, "run_times": ["a search for a fragment's poses with the learned potential PET-MAD (177 atoms): 836 s on 16 vCPUs (AMD EPYC).", "relaxations with a learned potential, and not DFT (177 atoms): 34 s on one shared H100.", "rev-vdW-DF2 relaxation of a slab, 5 runs (150 to 177 atoms): 177 to 1,010 s each on 16 vCPUs (AMD EPYC).", "a run of the DFT code that needed more memory, 2 runs (150 to 177 atoms): 225 to 260 s each on 16 vCPUs (AMD EPYC).", "rev-vdW-DF2 single point on a slab, with a search for lower electronic states, 2 runs (150 to 177 atoms): 633 to 962 s each on 32 vCPUs (AMD EPYC).", "r²SCAN+rVV10 single point on a slab, with a search for lower electronic states, 2 runs (150 to 177 atoms): 475 to 613 s each on 16 vCPUs (AMD EPYC).", "optB88-vdW single point on a slab, with a search for lower electronic states, 2 runs (150 to 177 atoms): 189 to 245 s each on 16 vCPUs (AMD EPYC).", "RPBE single point on a slab, with a search for lower electronic states, 2 runs (150 to 177 atoms): 123 to 164 s each on 16 vCPUs (AMD EPYC).", "rev-vdW-DF2 single point on a slab, with a search for lower electronic states (150 atoms): 111 s on 16 vCPUs (AMD EPYC).", "rev-vdW-DF2 force constants of an adsorbate by finite differences in the DFT code, 5 runs (177 atoms): 1,383 to 2,341 s each on 16 vCPUs (AMD EPYC)."]}